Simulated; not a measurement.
{"formula": "RbTlCu2Br4", "space_group": "I222", "property": "relaxed structure and formation energy", "method": {"name": "r²SCAN+rVV10", "program": "our DFT code"}, "notes": ["A learned potential took the relaxation's first steps, and DFT finished it. No distortion of lower symmetry was looked for, except any that an order of spins or orbitals brings, so the crystal may be unstable against one.", "The values with spin–orbit coupling rest on a further run, with no atom moved. All the others leave it out. In our tests on six compounds, our DFT code and VASP differed by 0.01 eV per atom on average in the coupling's effect on the formation energy.", "The hull is built from a list of measured and predicted phases of these elements, in the same method. Most of those were relaxed by a learned potential and then loosely by DFT, which in a few left the potential's cell as it was.", "In our tests the cohesive energies of 22 transition metals missed by 0.4 eV per atom on average, and a compound carries its elements' errors in proportion.", "Without spin–orbit coupling, which lowers free atoms of Tl, Pb, Bi and Po, the cohesive energy is too high.", "The formation energy is relative to bcc Rb, hcp Tl, fcc Cu and solid Br₂.", "Our list of phases has no other structure of this formula, so none was compared.", "r²SCAN binds monovalent Cu in halides too weakly against divalent Cu and the metal, by 0.3 to 0.5 eV for each Cu atom in our tests against measurement. So it makes the real CuCl, CuBr and CuI unstable, and halides with less Cu too stable.", "r²SCAN+rVV10 puts Cu's and Ag's filled d levels too high, so such a compound's gap is typically 1 to 2 eV too narrow, and can close.", "With spin–orbit coupling a gap in r²SCAN+rVV10 is usually too narrow, so it needn't be nearer the real one than the gap without."], "structure": {"cell": {"a": 7.773, "b": 7.942, "c": 7.817}, "sites": [["Rb", "2a", 0, 0, 0], ["Tl", "2c", 0, 0, 0.5], ["Cu", "4j", 0, 0.5, 0.1675], ["Br", "8k", 0.2019, 0.3031, 0.7768]], "relaxed_in": "r²SCAN+rVV10", "before_relaxation": {"source": "a calculated one from the Alexandria database", "space_group": "I222", "cell": {"a": 7.933, "b": 8.229, "c": 8.491}, "sites": [["Rb", "2a", 0, 0, 0], ["Tl", "2c", 0, 0, 0.5], ["Cu", "4j", 0, 0.5, 0.1604], ["Br", "8k", 0.2027, 0.3101, 0.7953]]}}, "values": {"formation_energy_eV_per_atom": -0.867, "energy_above_hull_meV_per_atom": 50, "cohesive_energy_eV_per_atom": 3.04, "band_gap_eV": 2.57, "gap_is_direct": false, "least_direct_gap_eV": 2.88, "density_g_per_cm3": 5.07, "volume_Å3_per_atom": 30.16, "magnetic_order": "none", "formation_energy_with_spin_orbit_eV_per_atom": -0.843, "band_gap_with_spin_orbit_eV": 2.23, "least_direct_gap_with_spin_orbit_eV": 2.25, "dimensions_of_bonding": 3, "is_polar": false, "nearest_neighbours_Å": {"Cu–Br": 2.26, "Tl–Br": 3.3, "Rb–Br": 3.36}, "neighbours": {"Rb": "8 Br (4 at 3.36 and 4 at 3.53 Å) and 2 Tl at 3.91 Å", "Tl": "8 Br (4 at 3.30 and 4 at 3.60 Å) and 2 Rb at 3.91 Å", "Cu": "2 Br at 2.26 Å (158° apart) and 1 Cu at 2.62 Å", "Br": "1 Cu at 2.26 Å, 2 Tl at 3.30 and 3.60 Å and 2 Rb at 3.36 and 3.53 Å"}, "lowest_mixture_of_other_formulas": [{"formula": "Rb2CuBr3", "space_group": "Pnma", "share_of_atoms": 0.375, "formation_energy_eV_per_atom": -1.446, "structure_is_from": "the Materials Project"}, {"formula": "Tl2CuBr3", "space_group": "Pnnm", "share_of_atoms": 0.375, "formation_energy_eV_per_atom": -0.763, "structure_is_by_analogy": true}, {"formula": "Cu3Br4", "space_group": "P-43m", "share_of_atoms": 0.219, "formation_energy_eV_per_atom": -0.405, "structure_is_from": "OQMD"}, {"formula": "Cu", "share_of_atoms": 0.031}], "energy_above_that_mixture_meV_per_atom": 50}, "notes_on_the_results": {"notes": ["Through its 8 Br, Tl shares corners with 8 Tl. That count leaves out Rb and Cu.", "No moments survive from a start with parallel spins.", "The band gap is indirect, from the zone-boundary point k = (0, 1, 0) to a point near k = (0, 0.11, 0). The least direct gap lies at a point near k = (0.11, 0.22, 0). Here k is in the reciprocal axes of the conventional cell."], "on_the_method": {"known_error": "On compounds with a large volume per atom in our tests, it missed measured formation enthalpies by 0.06 eV per atom and volumes by 1.7% on average. Its competing phases and elements may have used any of our builds. Put on one zero, their energies agreed within 0.13 meV per atom in nine of ten, but about one magnetic run in fifty ended in another state."}}, "run_times": {"relaxation_and_ground_state": ["The learned potential PET-MAD, first guess at the structure, which DFT may not use (8 atoms): 14 s on 4 vCPUs (Intel Xeon).", "Our DFT code, r²SCAN+rVV10 single point, 3 runs (8 atoms): from 12 s (3×3×3 k-mesh) to 29 s (192 k-points) on 4 vCPUs (Intel Xeon), summing to 60 s.", "Our DFT code, r²SCAN+rVV10 relaxation (8 atoms, 32 k-points, 6 steps): 25 s on 4 vCPUs (Intel Xeon).", "Our DFT code, r²SCAN+rVV10 single point with band energies, 3 runs (8 atoms, 32 k-points): from 15 s (bands at 15 k-points) to 27 s (bands at 51 k-points) on 4 vCPUs (Intel Xeon), summing to 62 s.", "Our DFT code, r²SCAN+rVV10+SOC single point with band energies, 2 runs (8 atoms, 3×3×3 k-mesh): 8 s (bands at 13 k-points) and 11 s (with a search for the band edges over many further k-points) on 16 vCPUs (Intel Xeon).", "Together these used 16 vCPU-minutes."]}}